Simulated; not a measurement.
{"formula": "Y2FeIr4Ge3", "space_group": "P-4m2", "property": "electric field gradients and quadrupole couplings", "method": {"name": "r²SCAN", "program": "dft", "known_error": "These runs use the DFT code's usual PAW data, as the ground state did."}, "notes": ["The gradients are for atoms at rest. Vzz is the tensor's principal value of largest size. A coupling is the size of eQVzz/h, for the isotope's tabulated quadrupole moment Q (Stone, IAEA, INDC(NDS)-0833, 2021). A site's number counts its element's sites in the structure's order.", "Spin–orbit coupling is left out, which can move the gradients at and beside Ir. In our tests it moved some heavy elements' by next to nothing, and Bi's in Bi₂Se₃ by over half.", "The gradients are those of the magnetic state, whose order, uneven filling of the orbitals or slight distortion can give a site a gradient or an asymmetry that the structure's symmetry forbids. Where it makes a site's atoms differ, the largest is given. An NQR line leaves out the hyperfine field of that order, which would split it.", "The remaining notes are on the crystal's structure and ground state.", "r²SCAN puts the magnetic metals Cr, Fe and Co too low in energy beside many of their compounds, so one that has been made can seem unstable, most of all where that element is among its competing phases.", "r²SCAN can give a metal moments that are too large, or that the real one lacks, and can choose the wrong order."], "caution": "Some of these results are doubtful; see the notes after them.", "structure": {"cell": {"a": 4.135, "c": 10.228}, "sites": [["Y", "2g", 0, 0.5, 0.2513], ["Fe", "1a", 0, 0, 0], ["Ir", "1c", 0.5, 0.5, 0.5], ["Ir", "1d", 0, 0, 0.5], ["Ir", "2g", 0, 0.5, 0.8684], ["Ge", "1b", 0.5, 0.5, 0], ["Ge", "2g", 0, 0.5, 0.6328]], "relaxed_in": "r²SCAN", "starting_structure": "a calculated one from the Alexandria database"}, "values": {"sites": {"Y": {"Vzz_1e21_V_per_m2": -2.59, "asymmetry": 0.95}, "Fe": {"Vzz_1e21_V_per_m2": 0.51, "asymmetry": 0.0}, "Ir1": {"Vzz_1e21_V_per_m2": 13.4, "asymmetry": 0.0, "Vzz_axis": "along c", "isotope": "191Ir", "quadrupole_coupling_size_MHz": 264, "highest_NQR_line_MHz": 132}, "Ir2": {"Vzz_1e21_V_per_m2": 14.8, "asymmetry": 0.0, "Vzz_axis": "along c", "isotope": "191Ir", "quadrupole_coupling_size_MHz": 292, "highest_NQR_line_MHz": 146}, "Ir3": {"Vzz_1e21_V_per_m2": 12.3, "asymmetry": 0.15, "Vzz_axis": "at right angles to c", "isotope": "191Ir", "quadrupole_coupling_size_MHz": 244, "highest_NQR_line_MHz": 122}, "Ge1": {"Vzz_1e21_V_per_m2": -1.35, "asymmetry": 0.0, "isotope": "73Ge", "quadrupole_coupling_size_MHz": 6.41, "highest_NQR_line_MHz": 1.07}, "Ge2": {"Vzz_1e21_V_per_m2": -6.26, "asymmetry": 0.15, "isotope": "73Ge", "quadrupole_coupling_size_MHz": 29.7, "highest_NQR_line_MHz": 4.94}}}, "ground_state": {"method": "r²SCAN", "program": "dft", "energy_above_hull_meV_per_atom": 48, "magnetic_order": "antiferromagnetic"}, "notes_on_the_results": {"notes": ["By Löwdin's projections in the DFT code, Ir1's d orbitals hold 8.11 electrons, and dxy + dx²−y² − (dxz + dyz)/2 − dz² is −0.15, with z along the axis of Vzz; Ir2's d orbitals hold 8.11 electrons, and dxy + dx²−y² − (dxz + dyz)/2 − dz² is −0.16, with z along the axis of Vzz; Ir3's d orbitals hold 8.16 electrons, and dxy + dx²−y² − (dxz + dyz)/2 − dz² is −0.03, with z along the axis of Vzz. These counts move charge from anions to cations, so they compare only between sites with like neighbours, and to about 0.03 electron. A positive imbalance makes Vzz more positive, but uneven p orbitals, which aren't counted, often outweigh it.", "The gradient at Ir1, Ir2 and Ir3 is less sure than the known error says.", "At Y, Fe, Ge1 and Ge2, a coarser mesh of k-points may change the gradient by up to a quarter, or by 0.04 × 10²¹ V/m² where it is small.", "Where the asymmetry is near 1, Vzz's sign and axis say little."]}, "run_times": {"this_property": ["r²SCAN single point with electric field gradients (20 atoms, 512 k-points, spin-polarised): 4.0 min on 16 vCPUs (Intel Xeon).", "r²SCAN single point with electric field gradients on a coarser k-mesh as a check (20 atoms, 243 k-points, spin-polarised): 6.0 min on 4 vCPUs (Intel Xeon).", "r²SCAN single point (20 atoms, 243 k-points, spin-polarised): 80 s on 16 vCPUs (AMD EPYC).", "Together these used 1.8 vCPU-hours."]}}